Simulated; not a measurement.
{"formula": "Ba2Cu2GaF12", "space_group": "P-1", "property": "relaxed structure and formation energy", "method": {"name": "r²SCAN", "program": "dft", "known_error": "On oxides and halides in our tests, it missed measured formation enthalpies by 0.07 eV per atom and volumes by 1% on average. Its competing phases and elements may have used any of our builds. Put on one zero, their energies agreed within 0.13 meV per atom in nine of ten, but about one magnetic run in fifty ended in another state."}, "notes": ["A learned potential took the relaxation's first steps, and DFT finished it. No distortion of lower symmetry was looked for, except any that an order of spins or orbitals brings, so the crystal may be unstable against one.", "The hull is built from a list of measured and predicted phases of these elements, in the same method. Most of those were relaxed by a learned potential and then loosely by DFT, which in a few left the potential's cell as it was.", "In our tests the cohesive energies of 22 transition metals missed by 0.4 eV per atom on average, and a compound carries its elements' errors in proportion.", "A label such as F1 counts that element's sites, in the structure's order.", "The formation energy is relative to bcc Ba, fcc Cu, α-Ga and F₂ molecules.", "Our list of phases has no other structure of this formula, so none was compared.", "Its gap is called direct or indirect in the zone of the magnetic cell, which is twice as large as the crystal's primitive cell and folds its bands.", "r²SCAN can choose the wrong magnetic order, or give one to a crystal that really has none."], "caution": "Some of these results are doubtful; see the notes after them.", "structure": {"cell": {"a": 5.27, "b": 6.861, "c": 7.363, "alpha": 64.51, "beta": 70.33, "gamma": 73.81}, "sites": [["Ba", "2i", 0.2064, 0.2944, 0.2664], ["Cu", "2i", 0.4441, 0.7251, 0.3316], ["Ga", "1a", 0, 0, 0], ["F", "2i", 0.0422, 0.7208, 1.0042], ["F", "2i", 0.0947, 0.8893, 0.2606], ["F", "2i", 0.2556, 0.4681, 0.5407], ["F", "2i", 0.3271, 0.847, 0.5347], ["F", "2i", 0.3734, 1.0173, 0.8513], ["F", "2i", 0.4696, 0.4041, 0.8611]], "relaxed_in": "r²SCAN", "before_relaxation": {"source": "a guess, made by putting other elements into another crystal's structure, and relaxing or resizing it with learned potentials", "space_group": "P-1", "cell": {"a": 5.255, "b": 6.977, "c": 7.345, "alpha": 66.12, "beta": 71.41, "gamma": 70.75}, "sites": [["Ba", "2i", 0.2081, 0.3023, 0.2612], ["Cu", "2i", 0.4524, 0.724, 0.3314], ["Ga", "1a", 0, 0, 0], ["F", "2i", 0.0321, 0.725, 0.9988], ["F", "2i", 0.1092, 0.8795, 0.2633], ["F", "2i", 0.2351, 0.4373, 0.5675], ["F", "2i", 0.3386, 0.8484, 0.5268], ["F", "2i", 0.3678, 0.9866, 0.8632], ["F", "2i", 0.4642, 0.4189, 0.8456]]}}, "values": {"formation_energy_eV_per_atom": -2.954, "energy_above_hull_meV_per_atom": 0, "cohesive_energy_eV_per_atom": 4.44, "band_gap_eV": 0.21, "gap_is_direct": false, "least_direct_gap_eV": 0.27, "density_g_per_cm3": 5.2, "volume_Å3_per_atom": 13.15, "magnetic_order": "antiferromagnetic", "kind_of_order_is_decided_in_this_method": false, "net_moment_μB_per_formula_unit": 0.0, "dimensions_of_bonding": 3, "is_polar": false, "nearest_neighbours_Å": {"Cu–F": 1.85, "Ga–F": 1.85, "Ba–F": 2.69}, "neighbours": {"Ba": "12 F at 2.69 to 3.14 Å [BaF₁₂ anticuboctahedron]", "Cu": "6 F at 1.85 to 2.02 Å [CuF₆ octahedron, angles 80 to 99°]", "Ga": "6 F (2 at 1.85, 2 at 1.91 and 2 at 1.92 Å) [GaF₆ octahedron]", "F1": "1 Ga at 1.85 Å and 2 Ba at 2.78 and 2.81 Å", "F2": "1 Ga at 1.92 Å, 1 Cu at 1.98 Å (Ga–F–Cu 129°) and 2 Ba at 3.02 and 3.14 Å", "F3": "2 Cu at 1.98 and 2.02 Å (100° apart) and 2 Ba at 2.84 and 2.86 Å", "F4": "1 Cu at 1.87 Å and 3 Ba (1 at 2.88, 1 at 2.92 and 1 at 3.00 Å)", "F5": "1 Ga at 1.91 Å, 1 Cu at 1.97 Å (Ga–F–Cu 130°) and 1 Ba at 2.81 Å", "F6": "1 Cu at 1.85 Å and 2 Ba at 2.69 and 2.70 Å"}, "shortest_distances_of_other_pairs_Å": {"Cu–Cu": 3.07, "Cu–Ga": 3.52, "Ba–Cu": 3.62, "Ba–Ga": 3.9}, "lowest_mixture_of_other_formulas": [{"formula": "Ba2Cu3F12", "space_group": "P-1", "share_of_atoms": 0.5, "formation_energy_eV_per_atom": -2.672, "structure_is_by_analogy": true}, {"formula": "BaGaF5", "space_group": "P2_12_12_1", "share_of_atoms": 0.412, "formation_energy_eV_per_atom": -3.528, "structure_is_from": "the Materials Project"}, {"formula": "CuF2", "space_group": "P2_1/c", "share_of_atoms": 0.088, "formation_energy_eV_per_atom": -1.833, "structure_is_from": "the Materials Project"}], "energy_above_that_mixture_meV_per_atom": -3}, "notes_on_the_results": {"notes": ["Through its 12 F, Ba shares faces with 1 Ba and 2 Cu, edges with 4 Ba, 2 Cu and 1 Ga, and corners with 2 Ba, 2 Cu and 3 Ga. Through its 6 F, Cu shares faces with 2 Ba, edges with 2 Ba and 1 Cu, and corners with 2 Ba and 2 Ga. Through its 6 F, Ga shares edges with 2 Ba, and corners with 6 Ba and 4 Cu.", "The magnetic order is undecided, since the lowest states are too close to rank with confidence.", "Without a U, the gap in r²SCAN of a compound with moments on an open d shell can be several times too narrow."]}, "run_times": {"relaxation_and_ground_state": ["The learned potential PET-MAD, first guess at the structure, which DFT may not use (17 atoms): 18 s on 4 vCPUs (Intel Xeon).", "r²SCAN single point, 31 runs: from 9 s (17 atoms, 96 k-points, spin-polarised, light settings) to 48 s (34 atoms, 105 k-points, spin-polarised) on 16 vCPUs (AMD EPYC), summing to 11 min.", "r²SCAN relaxation, 2 runs (spin-polarised, 8 steps): 49 s (17 atoms, 175 k-points) and 2.0 min (34 atoms, 96 k-points) on 16 vCPUs (AMD EPYC).", "r²SCAN single point with band energies, 2 runs (34 atoms, 105 k-points, spin-polarised): 92 s (bands at 46 k-points) and 2.1 min (bands at 174 k-points) on 16 vCPUs (AMD EPYC).", "Together these used 4.7 vCPU-hours."]}}